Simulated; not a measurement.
{"formula": "Ca3YTi4O12", "space_group": "Pm", "property": "phonon spectrum", "method": {"name": "harmonic phonons by finite displacements in r²SCAN+U", "program": "The DFT code for the forces and phonopy 4.13 for the dynamical matrices, with our own scripts for the force constants, their interpolation and the sums", "known_error": "In our tests on crystals that r²SCAN makes magnetic metals, the highest optical frequency at Γ, without any longitudinal shift, was typically 4% from the measured one and at worst 19% (12 crystals), but it gave a stable ferromagnet (hcp Co) a large imaginary mode in two programs. Those tests had phonopy's usual interpolation, and not this one, which hasn't been tested against measurement. It's least sure for the softest sound waves, which it can make too stiff or too soft, and so for the displacements, above all in layers, chains or molecules."}, "notes": ["The force constants are from frozen waves at 8 distinct wavevectors, on a superlattice that is at least 10 Å across. One further wave was calculated apart, and the interpolation doesn't use it.", "The electrons are smeared by 0.15 eV, which weakens any anomaly that comes from the Fermi surface.", "The sums over the modes are given whether or not the crystal survives to each temperature, and leave out anharmonicity, thermal expansion, the electrons' part and the spins' part.", "The k-points can move a metal's low modes far: in our tests a denser mesh raised one by half in one metal, and made a large imaginary one real in another.", "The spectrum is that of this magnetic state, and weak moments that the real metal lacks could hide an instability.", "An instability that the Fermi surface causes between the calculated wavevectors could be missed, as could a weak one to a uniform strain.", "The Debye temperature is that of a Debye spectrum with the same mean frequency, and can lie far from the usual one, which rests on the sound waves.", "Wavevectors q are in the reciprocal axes of the conventional cell.", "The remaining notes are on the crystal's structure and ground state.", "r²SCAN+U can choose the wrong magnetic order, or give one to a crystal that really has none."], "caution": "Some of these results are doubtful; see the notes after them.", "values": {"has_imaginary_modes": false, "highest_frequency_cm-1": 697, "optical_frequencies_at_gamma_cm-1": [131, 144, 148, 159, 167, 170, 173, 179, 186, 195, 207, 208, 214, 223, 225, 234, 235, 251, 260, 263, 263, 285, 293, 303, 306, 308, 315, 330, 341, 343, 358, 359, 362, 368, 398, 404, 419, 427, 459, 464, 469, 476, 479, 486, 492, 499, 506, 506, 516, 522, 533, 535, 546, 554, 570, 597, 697], "frequencies_at_zone_boundary_cm-1": {"q = (0, 1/2, 0)": [89, 96, 100, 110, 141, 146, 152, 165, 171, 179, 189, 191, 200, 204, 211, 211, 218, 227, 239, 241, 251, 256, 259, 265, 289, 292, 302, 306, 312, 318, 340, 343, 348, 349, 350, 354, 361, 368, 397, 412, 417, 421, 466, 469, 475, 476, 477, 491, 493, 506, 509, 514, 520, 524, 528, 535, 548, 552, 631, 653], "q = (1/2, 0, 1/2)": [99, 110, 118, 130, 131, 138, 156, 158, 167, 170, 171, 176, 196, 197, 203, 206, 207, 211, 251, 260, 264, 267, 276, 277, 294, 296, 298, 307, 322, 323, 331, 331, 333, 344, 381, 382, 385, 388, 394, 396, 445, 464, 474, 475, 479, 480, 499, 504, 509, 515, 516, 525, 526, 527, 529, 555, 567, 576, 592, 605], "q = (1/2, 1/2, 0)": [103, 114, 120, 122, 132, 137, 144, 148, 161, 162, 170, 177, 199, 210, 218, 220, 241, 255, 260, 262, 264, 269, 273, 283, 294, 296, 302, 310, 310, 314, 319, 327, 337, 343, 359, 374, 379, 383, 392, 392, 406, 416, 418, 424, 451, 451, 462, 468, 474, 507, 509, 510, 514, 516, 528, 530, 559, 567, 571, 576], "q = (0, 1/2, 1/2)": [107, 112, 120, 121, 125, 139, 142, 150, 157, 166, 170, 177, 222, 226, 229, 238, 239, 244, 248, 255, 269, 278, 282, 289, 293, 296, 301, 304, 310, 315, 322, 332, 349, 352, 355, 364, 385, 391, 394, 403, 414, 416, 422, 431, 435, 446, 452, 474, 498, 507, 511, 519, 519, 522, 524, 528, 542, 544, 555, 572], "q = (0, 0, 1/2)": [109, 118, 126, 131, 137, 141, 146, 146, 158, 166, 176, 185, 189, 192, 233, 236, 237, 244, 251, 253, 265, 268, 269, 274, 289, 292, 306, 309, 313, 318, 326, 334, 339, 344, 348, 356, 372, 386, 401, 416, 418, 425, 433, 442, 446, 457, 488, 505, 508, 509, 512, 513, 518, 525, 529, 533, 544, 562, 576, 597], "q = (1/2, 0, 0)": [111, 117, 118, 126, 133, 141, 146, 157, 158, 158, 176, 188, 194, 198, 210, 218, 234, 241, 251, 258, 261, 272, 276, 276, 277, 291, 293, 298, 312, 313, 330, 333, 340, 343, 348, 352, 368, 392, 398, 403, 411, 414, 426, 435, 454, 466, 482, 497, 501, 505, 510, 511, 526, 528, 533, 540, 564, 571, 584, 608], "q = (1/2, 1/2, 1/2)": [114, 121, 130, 131, 133, 138, 146, 148, 159, 161, 169, 174, 193, 195, 200, 203, 248, 249, 250, 253, 257, 262, 262, 263, 301, 311, 311, 314, 316, 322, 333, 334, 359, 362, 365, 374, 381, 388, 390, 392, 420, 423, 440, 440, 464, 482, 486, 493, 512, 516, 521, 522, 539, 544, 544, 557, 559, 561, 571, 582]}, "dispersion_cm-1": {"(ζ, 0, 0)": {"ζ = 0": [0, 0, 0, 131, 144, 148, 159, 167, 170, 173, 179, 186, 195, 207, 208, 214, 223, 225, 234, 235, 251, 260, 263, 263, 285, 293, 303, 306, 308, 315, 330, 341, 343, 358, 359, 362, 368, 398, 404, 419, 427, 459, 464, 469, 476, 479, 486, 492, 499, 506, 506, 516, 522, 533, 535, 546, 554, 570, 597, 697], "ζ = 1/4*": [68, 74, 117, 136, 137, 145, 150, 156, 164, 172, 175, 183, 194, 205, 206, 216, 225, 230, 232, 243, 246, 260, 277, 282, 287, 292, 304, 308, 312, 329, 332, 337, 342, 344, 345, 367, 376, 381, 400, 405, 417, 433, 439, 454, 457, 483, 484, 488, 504, 504, 517, 520, 522, 527, 533, 546, 559, 561, 583, 658], "ζ = 1/2": [111, 117, 118, 126, 133, 141, 146, 157, 158, 158, 176, 188, 194, 198, 210, 218, 234, 241, 251, 258, 261, 272, 276, 276, 277, 291, 293, 298, 312, 313, 330, 333, 340, 343, 348, 352, 368, 392, 398, 403, 411, 414, 426, 435, 454, 466, 482, 497, 501, 505, 510, 511, 526, 528, 533, 540, 564, 571, 584, 608]}, "(0, ζ, 0)": {"ζ = 0": [0, 0, 0, 131, 144, 148, 159, 167, 170, 173, 179, 186, 195, 207, 208, 214, 223, 225, 234, 235, 251, 260, 263, 263, 285, 293, 303, 306, 308, 315, 330, 341, 343, 358, 359, 362, 368, 398, 404, 419, 427, 459, 464, 469, 476, 479, 486, 492, 499, 506, 506, 516, 522, 533, 535, 546, 554, 570, 597, 697], "ζ = 1/4*": [52, 55, 91, 123, 137, 144, 151, 160, 165, 186, 190, 193, 199, 206, 209, 218, 218, 233, 234, 238, 244, 251, 260, 270, 286, 292, 294, 304, 309, 321, 327, 333, 349, 353, 357, 362, 376, 390, 405, 411, 421, 457, 465, 467, 472, 479, 486, 488, 495, 498, 508, 517, 520, 524, 531, 536, 542, 572, 609, 680], "ζ = 1/2": [89, 96, 100, 110, 141, 146, 152, 165, 171, 179, 189, 191, 200, 204, 211, 211, 218, 227, 239, 241, 251, 256, 259, 265, 289, 292, 302, 306, 312, 318, 340, 343, 348, 349, 350, 354, 361, 368, 397, 412, 417, 421, 466, 469, 475, 476, 477, 491, 493, 506, 509, 514, 520, 524, 528, 535, 548, 552, 631, 653]}, "(0, 0, ζ)": {"ζ = 0": [0, 0, 0, 131, 144, 148, 159, 167, 170, 173, 179, 186, 195, 207, 208, 214, 223, 225, 234, 235, 251, 260, 263, 263, 285, 293, 303, 306, 308, 315, 330, 341, 343, 358, 359, 362, 368, 398, 404, 419, 427, 459, 464, 469, 476, 479, 486, 492, 499, 506, 506, 516, 522, 533, 535, 546, 554, 570, 597, 697], "ζ = 1/4*": [67, 75, 112, 134, 139, 144, 146, 155, 171, 172, 179, 186, 191, 198, 216, 217, 222, 229, 245, 252, 255, 261, 273, 275, 290, 296, 304, 309, 310, 323, 329, 336, 350, 354, 358, 364, 374, 384, 398, 405, 416, 427, 440, 458, 464, 483, 491, 491, 506, 506, 515, 517, 521, 531, 532, 537, 558, 558, 574, 655], "ζ = 1/2": [109, 118, 126, 131, 137, 141, 146, 146, 158, 166, 176, 185, 189, 192, 233, 236, 237, 244, 251, 253, 265, 268, 269, 274, 289, 292, 306, 309, 313, 318, 326, 334, 339, 344, 348, 356, 372, 386, 401, 416, 418, 425, 433, 442, 446, 457, 488, 505, 508, 509, 512, 513, 518, 525, 529, 533, 544, 562, 576, 597]}}, "density_of_states": {"bin_width_cm-1": 40, "percent_of_modes": [0, 1, 4, 9, 8, 8, 9, 9, 9, 7, 6, 6, 10, 8, 4, 1, 0, 0]}, "mean_frequency_cm-1": 336, "mean_frequency_by_element_cm-1": {"Ca": 206, "Y": 166, "Ti": 297, "O": 396}, "debye_temperature_of_the_mean_frequency_K": 645, "widest_gap_cm-1": 0, "zero_point_energy_meV_per_atom": 62.5, "vibrational_free_energy_meV_per_atom": {"50 K": 62, "100 K": 61, "200 K": 54, "298 K": 39, "600 K": -45, "1000 K": -213}, "vibrational_entropy_J_per_K_mol_atoms": {"50 K": 0.6, "100 K": 3.5, "200 K": 11.3, "298 K": 18.5, "600 K": 33.8, "1000 K": 46.1}, "isochoric_heat_capacity_J_per_K_mol_atoms": {"50 K": 1.9, "100 K": 7.2, "200 K": 15.7, "298 K": 19.8, "600 K": 23.4, "1000 K": 24.4}, "isochoric_specific_heat_at_298_K_J_per_g_K": 0.667, "mean_on_site_force_constant_N_per_m": {"Ca": 116, "Y": 180, "Ti": 288, "O": 163}, "rms_displacement_along_one_axis_at_298_K_Å": {"Ca": 0.081, "Y": 0.07, "Ti": 0.06, "O": 0.076}, "rms_displacement_along_one_axis_at_0_K_Å": {"Ca": 0.048, "Y": 0.037, "Ti": 0.038, "O": 0.056}, "rms_displacement_by_axis_at_298_K_Å": {"Ca": {"a": 0.081, "b": 0.083, "c": 0.08}, "Y": {"a": 0.072, "b": 0.07, "c": 0.067}, "Ti": {"a": 0.061, "b": 0.057, "c": 0.062}, "O": {"a": 0.076, "b": 0.077, "c": 0.076}}}, "structure": {"cell": {"a": 5.355, "b": 7.646, "c": 5.491, "beta": 90.19}, "sites": [["Ca", "1a", 0, 0, 0], ["Ca", "1a", 0.4802, 0, 0.4961], ["Ca", "1b", 0.5026, 0.5, 0.594], ["Y", "1b", 0.9799, 0.5, 0.1052], ["Ti", "2c", 0.4889, 0.2482, 0.0439], ["Ti", "2c", 0.9935, 0.2482, 0.5486], ["O", "1a", 0.5705, 0, 0.0679], ["O", "1a", 0.9079, 0, 0.5687], ["O", "1b", 0.0754, 0.5, 0.5177], ["O", "1b", 0.395, 0.5, 0.021], ["O", "2c", 0.1936, 0.2122, 0.249], ["O", "2c", 0.2898, 0.207, 0.7494], ["O", "2c", 0.7024, 0.2994, 0.3321], ["O", "2c", 0.7929, 0.3001, 0.8442]], "relaxed_in": "r²SCAN+U (U = 1.4 eV on Ti)", "starting_structure": "a calculated one from the Materials Project"}, "ground_state": {"method": "r²SCAN+U", "program": "dft", "energy_above_hull_meV_per_atom": 0, "magnetic_order": "ferromagnetic"}, "notes_on_the_results": {"notes": ["For the interpolation, each force constant is shared among its pair's periodic images, with weights that fall as the seventh power of their distance, and the shares are then adjusted to meet Born and Huang's conditions of rotational invariance and zero stress. That leaves the modes at the superlattice's own wavevectors as they were calculated.", "Calculated apart, the lowest mode is 70 cm⁻¹ at q = (1/5, 0, 1/5), where the interpolation gives 63.", "The zone's boundary is listed only where a wave doubles the cell. The softest mode there has 34% of its kinetic energy on Y, 29% on Ti, 25% on O and 12% on Ca, and moves the atoms mostly along a. Y moves furthest.", "The spectrum has no gap wider than 6 cm⁻¹.", "It's calculated as a metal, without LO–TO splitting, so if the real crystal has a gap, the top of each band of modes may be too low.", "The forces are those of its calculated ferromagnetic order at 0 K.", "The dispersion's lines are in the reciprocal axes of the conventional cell, and run from Γ up to the wave that doubles the primitive cell. A point with * is interpolated, which is least sure for the lowest branches, and can make a real mode imaginary, or an imaginary one real.", "The remaining notes are on the crystal's structure and ground state.", "The ground state's Fermi level lies about 0.6 eV above a gap of about 2.9 eV, with 1 electron between them for every 20 atoms.", "The crystal comes out as a metal with its U, which suits insulators: a U favours moments, and an order of charges or orbitals that would open a gap can be missed."]}, "run_times": {"this_property": ["r²SCAN+U single point, 326 runs (spin-polarised): from 28 s (20 atoms, 192 k-points) to 13 min (100 atoms, 40 k-points) on 16 vCPUs, summing to 19 h.", "phonopy, phonon spectrum and thermal properties from given force constants (20 atoms): 3 s on 4 vCPUs (AMD EPYC).", "phonopy, phonon spectrum and thermal properties from given force constants (20 atoms): 6 s on 1 vCPU (Intel Xeon).", "phonopy, phonon density of states from given force constants (20 atoms): 2 s on 1 vCPU (Intel Xeon).", "phonopy, phonon dispersion from given force constants (20 atoms): 1 s on 1 vCPU (Intel Xeon).", "Together these used 304 vCPU-hours."]}}